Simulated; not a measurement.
{"molecule": "Mo(cod)(CO)", "what": "The cross section and rate for the ionisation of carbonyl(1,5-cyclooctadiene)molybdenum by electrons, with its polarisability, in the gas", "formula": "C9H12MoO", "ligands": {"cod": "1,5-cyclooctadiene", "CO": "carbonyl"}, "about": "Each species is calculated as one molecule in vacuum, in its lowest form found. Molecules are chosen to fill series, and some have never been made.", "series": ["The ions of Mo(CO)L (L neutral), in the gas", "The ions of Mo(cod)(CO)ₙ, in the gas"], "method": {"structure": "The lowest form found of the neutral, a singlet, from starts that the learned potential OrbMol-v2 proposed. It was relaxed in ωB97X-D3(BJ), in PySCF.", "cross_section": "The binary-encounter-Bethe (BEB) model of Kim and Rudd (Phys. Rev. A 50, 3954), a formula with no fitted constant, on the binding and kinetic energies of Hartree–Fock orbitals from PySCF 2.15.1. Those are in def2-TZVP. The level with the largest share (90%) of the orbital that ωB97X-D3(BJ)'s ion lacks is moved to ωB97M-V's vertical ionisation energy, as is any that lies above that, and the others keep Hartree–Fock's energies, which are often too deep. The rates depend strongly on those levels, so they're rougher than the peak. It's the total over all the ions that a collision gives, but leaves out excitation followed by autoionisation. Orbitals of like energies are listed together. Atoms beyond Ne have that basis uncontracted, and SBKJC core potentials, after Huo and Kim (Chem. Phys. Lett. 319, 576). Ionisation from those cores is left out.", "on_G₀W₀'s_levels": "The same sum, on ωB97X-D3(BJ)'s orbitals in that basis, with their binding energies from PySCF's G₀W₀ (density-fitted, by analytic continuation), and with no level moved. Each estimates a band of the photoelectron spectrum, without spin–orbit coupling, though beyond about 20 eV a real band often breaks up into satellites. Levels that DFT puts deeper than 40 eV only keep DFT's energies, and are marked so. A level's make-up is Löwdin's, in the free atoms' orbitals.", "dipole_and_polarisability": "ωB97M-V without its VV10 term, in PySCF, with all electrons in x2c-TZVPPall and diffuse functions. The polarisability is the electronic part alone, from the dipole in small static fields."}, "checks_against_measurements": ["On 1 measured peak cross section of a transition metal's compound, BEB on Hartree–Fock's levels is off by 0.30 Å² (2.0%), but that is too few to judge. BEB on G₀W₀'s levels is off by 9.7%.", "The rates, and the cross sections away from the peak, aren't checked.", "On 23 measured first photoelectron bands of transition metals' compounds (mostly closed shells), G₀W₀ is off by a mean of 0.25 eV (2.6%) and at most 0.7 eV, which passes the limit of 5% that was set beforehand. Their deeper levels aren't checked.", "On 16 measured polarisabilities (of hydrides, halides, three metallocenes and OsO4), ωB97M-V is off by a mean of 0.31 Å³ (3.6%), which passes the limit of 6% that was set beforehand, as do its trends. It had no case like this one, so this counts as unchecked."], "vertical_ionisation_energy_eV": {"ωB97M-V": 6.17, "PBE0-D3(BJ)": 6.12, "r²SCAN-D4": 6.1, "B2GP-PLYP-D3(BJ)": 6.31}, "Hartree–Fock_orbitals_[binding_eV,kinetic_eV,electrons]": [[7.4, 46.2, 2, "moved to the ionisation energy"], [7.8, 42.6, 2], [8.4, 42.9, 2], [10.0, 36.1, 2], [10.2, 34.2, 2], [12.3, 34.3, 4], [13.1, 34.7, 2], [13.6, 32.1, 4], [14.3, 31.0, 2], [15.0, 33.6, 2], [15.7, 38.0, 2], [15.8, 40.7, 4], [16.2, 42.0, 4], [16.8, 27.9, 2], [17.2, 30.5, 2], [18.0, 26.8, 2], [19.1, 29.7, 2], [20.3, 44.3, 2], [20.7, 57.4, 2], [21.9, 36.5, 2], [24.7, 36.8, 2], [25.3, 37.9, 2], [28.2, 37.7, 4], [30.1, 35.3, 2], [39.3, 76.6, 2], [49.3, 49.1, 6], [80.4, 32.5, 2], [305.8, 436.0, 18], [560.4, 794.4, 2]], "BEB_cross_section_Å²": {"8 eV": 0.618, "10 eV": 1.89, "12 eV": 3.54, "15 eV": 6.39, "20 eV": 12.0, "30 eV": 20.4, "50 eV": 27.3, "70 eV": 28.8, "100 eV": 27.9, "200 eV": 22.2, "500 eV": 13.0, "1000 eV": 7.91}, "its_peak": {"eV": 73, "Å²": 28.8}, "BEB_rate_coefficient_for_Maxwellian_electrons_m³_per_s": {"kT = 2 eV": {"value": 2.3e-15, "with_the_methods'_highest_and_lowest_ionisation_energies": [2.2e-15, 2.4e-15]}, "kT = 3 eV": {"value": 1.1e-14, "with_the_methods'_highest_and_lowest_ionisation_energies": [1.1e-14, 1.1e-14]}, "kT = 5 eV": {"value": 5.2e-14, "with_the_methods'_highest_and_lowest_ionisation_energies": [5.1e-14, 5.2e-14]}, "kT = 10 eV": {"value": 2.2e-13, "with_the_methods'_highest_and_lowest_ionisation_energies": [2.2e-13, 2.2e-13]}}, "on_G₀W₀'s_levels": {"G₀W₀_levels_[binding_eV,kinetic_eV,electrons,make-up]": [[6.2, 46.6, 2, "74% Mo 4d"], [7.3, 44.5, 2, "53% Mo 4d, 34% C 2p"], [7.7, 44.5, 2, "57% Mo 4d, 31% C 2p"], [9.3, 37.4, 2, "72% C 2p"], [9.5, 35.5, 2, "76% C 2p"], [11.3, 35.2, 4, "67% C 2p, 29% H 1s"], [12.0, 35.2, 2, "70% C 2p, 23% H 1s"], [12.6, 33.4, 4, "66% C 2p, 29% H 1s"], [13.1, 31.7, 2, "71% C 2p, 22% H 1s"], [13.5, 37.5, 2, "73% C 2p"], [13.7, 43.9, 2, "45% C 2p"], [14.0, 49.2, 4, "54% O 2p, 37% C 2p"], [14.6, 31.4, 4, "65% C 2p, 20% H 1s"], [15.2, 28.3, 2, "69% C 2p, 23% H 1s"], [15.5, 30.6, 2, "59% C 2p, 23% H 1s"], [16.3, 28.5, 2, "56% C 2p, 28% H 1s"], [17.1, 31.1, 2, "48% C 2p, 27% H 1s"], [17.4, 62.0, 2, "40% O 2p, 22% C 2s"], [18.0, 36.5, 2, "45% C 2p, 28% C 2s"], [19.3, 37.5, 2, "39% C 2p, 32% C 2s"], [21.6, 38.3, 4, "46% C 2s, 32% C 2p"], [24.1, 38.6, 4, "62% C 2s"], [25.6, 35.8, 2, "67% C 2s"], [32.8, 77.7, 2, "58% O 2s"], [44.0, 49.3, 6, "96% Mo 4p", "DFT's"], [70.9, 32.9, 2, "94% Mo 4s", "DFT's"], [279.8, 435.5, 18, "99% C 1s", "DFT's"], [523.7, 793.7, 2, "100% O 1s", "DFT's"]], "BEB_cross_section_Å²": {"8 eV": 0.775, "10 eV": 2.38, "12 eV": 4.32, "15 eV": 8.12, "20 eV": 15.1, "30 eV": 24.7, "50 eV": 32.0, "70 eV": 33.2, "100 eV": 32.0, "200 eV": 25.1, "500 eV": 14.6, "1000 eV": 8.83}, "its_peak": {"eV": 70, "Å²": 33.2}, "BEB_rate_coefficient_for_Maxwellian_electrons_m³_per_s": {"kT = 2 eV": 2.8e-15, "kT = 3 eV": 1.4e-14, "kT = 5 eV": 6.4e-14, "kT = 10 eV": 2.7e-13}, "agreement": "Its first level, at 6.20 eV, is 1% above ωB97M-V's vertical ionisation energy. Its peak is 15% above that on Hartree–Fock's levels, and its rate at kT = 3 eV is 24% above theirs."}, "in_ωB97M-V": {"dipole_moment_D": 3.91, "mean_polarisability_Å³": 22.4}, "atoms_in_ωB97X-D3(BJ)_Å": "Mo 0.000 0.000 0.000; C 0.739 1.748 -1.953; C 0.469 0.308 -2.550; C 0.782 -0.918 -1.673; C 1.847 -0.900 -0.712; C 3.022 0.071 -0.750; C 2.868 1.158 0.323; C 1.419 1.555 0.543; C 0.475 1.970 -0.457; H 0.110 2.442 -2.531; H 1.779 2.024 -2.176; H 1.035 0.253 -3.495; H -0.593 0.241 -2.856; H 0.373 -1.872 -2.041; H 2.083 -1.881 -0.280; H 3.107 0.518 -1.752; H 3.966 -0.476 -0.592; H 3.238 0.762 1.283; H 3.496 2.039 0.089; H 1.243 2.013 1.527; H -0.244 2.763 -0.197; C 0.525 -0.665 1.738; O 0.991 -1.057 2.724", "run_times": ["ωB97X-D3(BJ) relaxations of a neutral species, with its vibrations, and its single points in four functionals and with spin–orbit coupling, and its ions at that structure, its Hartree–Fock orbitals and its dipole in small fields, in PySCF (23 atoms): 4,291 s on 16 vCPUs (AMD EPYC).", "a repeat of a neutral's Hartree–Fock orbitals, in PySCF (23 atoms): 39 s on 16 vCPUs (AMD EPYC).", "ωB97X-D3(BJ) single points of a neutral and its cation, with the neutral's Hartree–Fock orbitals and G0W0 levels, in PySCF (23 atoms): 185 s on 16 vCPUs (Intel Xeon)."]}